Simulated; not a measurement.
{"subject": "a clean grain boundary", "material": "Ru (hcp)", "boundary": "(11-23)[1-100] symmetric tilt boundary", "method": "Plane-wave PAW DFT in our DFT code, at 0 K, without vibrations or spin–orbit coupling. The cell is a periodic bicrystal of 52 atoms, with two equivalent boundaries about 13 Å apart. r²SCAN relaxed its atoms (to 0.01 eV/Å, from a shaken start in place of the program's test for saddles) and its third vector, with the other two held at r²SCAN's bulk lattice. The boundary's energy is the bicrystal's excess over the perfect crystal, on the same k-points in the plane. The work of separation is the energy to part one boundary into two faces in the same repeat, so it has no plastic work and no larger reconstruction. The faces are as the cut leaves them, and may keep part of the boundary. r²SCAN relaxed the faces on a coarser mesh, and their energy is on the bicrystal's. The values in PBEsol and RPBE are single points on r²SCAN's structures, scaled evenly to each method's own bulk volume. The bicrystal's mesh has 120 k-points, a Gaussian smearing of 0.15 eV is extrapolated to none, and the smooth cutoff's middle is 450 eV in r²SCAN, 450 eV in PBEsol and 450 eV in RPBE. The search for lower electronic states was on for these energies.", "search": "Potentials only proposed the structures. 1,621 trials, many with annealing, varied the grains' slide and the boundary's number of atoms, in repeats of up to 3 coincidence cells. Most ran on the learned potential NEP89, and the learned potential PET-MAD ranked the best. The first two searches, which were independent, ended on the same energy. r²SCAN relaxed 3 candidates, and this is the lowest that ended soundly, or the simplest within 0.003 J/m² plus 0.7% of it. The cut is the weakest that the potential found among 38 flat and wavy ones, with the two weakest compared in r²SCAN.", "lab_check": "This sort missed its lab check, of clean boundaries in metals. The median of three of our higher-energy boundaries stood for a polycrystal. The energies were measured hot, and ours are at 0 K. Works of separation are unchecked.", "our_tests": "These are of samples from all our crystals. Of 62 boundaries searched again, about three times as long and from other seeds, 4 fell by 3 to 5% in energy and no other by over 1%. In 30, grains 1.7 times as thick changed the energy by 1.3% on average (at most 6.5%), and the excess volume by 0.03 Å (10% of its mean). Relaxing 13 again, with no symmetry and the program's own tolerances and test for saddles, left 12 within 0.5%, while one grain of the other transformed. On six, VASP's r²SCAN was within 3% of our DFT code's in the work of separation, and in the energy within 4%, or 0.003 J/m² for a twin of 0.02.", "geometry": {"relation": "The upper grain is the lower one turned by 180° about the boundary's normal.", "disorientation_deg": 87, "lower_grain's_directions": {"x": "[1-100]", "y": "[11-2-2]"}, "r²SCAN_lattice_constants_A": [2.704, 2.704, 4.262], "in_series": ["symmetric tilt about [1-100], at 93° (the tilt angle, which is 0° on (0001))", "twins by 180° about the boundary's normal"]}, "boundary_energy_J_m2": {"r²SCAN": 1.886, "PBEsol": 2.014, "RPBE": 1.728}, "work_of_separation_J_m2": {"r²SCAN": 5.13, "PBEsol": 5.49, "RPBE": 4.28}, "agreement": "The methods agree on the sign of the boundary's energy, and span 15% of r²SCAN's value. The methods agree on the sign of the work of separation, and span 24% of r²SCAN's value.", "r²SCAN_form": {"about": "A bond joins atoms within 3.24 Å. An atom is disturbed if its nearest shells, of twelve or more atoms, lie, as a root mean square, over a tenth of the shortest bond from their places in either grain. A hole's radius is the distance from its middle to the nearest nucleus. Counts are for one boundary.", "excess_volume_A3_per_A2": 0.29, "repeat_in_coincidence_cells": 1, "repeat's_area_A2": 27.6, "the_boundary's_plane_is": "no mirror or glide plane", "disturbed_atoms_per_nm2": 32.7, "net_bonds_missing_per_nm2": 7.3, "bonds_cut_in_separation_per_nm2": 54.4, "shortest_distances_A": {"bicrystal": {"Ru–Ru": 2.43}, "bulk": {"Ru–Ru": 2.64}}, "roomiest_hole's_radius_A": {"bicrystal": 2.09, "bulk": 1.89}}, "r²SCAN_sites": {"about": "The 6 most disturbed of the boundary's unlike sites, and then the bulk's.", "columns": ["element", "height_over_the_boundary_A", "in_each_repeat", "bonds", "shortest_bond_A", "mean_bond_A", "voronoi_volume_A3", "bader_charge_e"], "rows": [["Ru", 0.0, 1, 12, 2.64, 2.77, 15.4, -0.01], ["Ru", 0.58, 2, 12, 2.49, 2.76, 14.6, 0.01], ["Ru", 1.21, 2, 11, 2.43, 2.7, 14.2, -0.01], ["Ru", 1.69, 2, 11, 2.49, 2.66, 13.8, 0.01], ["Ru", 2.03, 2, 12, 2.52, 2.73, 14.2, -0.02], ["Ru", 2.56, 2, 12, 2.57, 2.68, 13.6, -0.01], ["Ru", "bulk", null, 12, 2.64, 2.67, 13.5, 0.0]]}, "r²SCAN_other_forms": [{"repeat_in_coincidence_cells": 1, "boundary_energy_J_m2": 2.082, "excess_volume_A3_per_A2": 0.33}, {"repeat_in_coincidence_cells": 1, "boundary_energy_J_m2": 2.196, "excess_volume_A3_per_A2": 0.32}], "r²SCAN_structure": {"about": "The relaxed bicrystal, in Cartesian Å. One boundary lies at z = 13.02, and the other at about 0.", "cell": [[4.684, 0.0, 0.0], [-2.342, 5.884, 0.0], [0.0, 0.0, 26.038]], "atoms": ["Ru 2.34 2.72 0.00", "Ru 1.21 0.24 0.58", "Ru -0.11 3.74 1.21", "Ru 3.74 1.25 1.69", "Ru 2.18 4.59 2.03", "Ru 1.37 2.13 2.56", "Ru -0.18 5.55 3.08", "Ru -0.96 3.10 3.60", "Ru -0.17 0.61 4.08", "Ru 1.38 4.01 4.54", "Ru 2.16 1.54 5.03", "Ru -0.95 4.96 5.53", "Ru -0.17 2.48 6.02", "Ru 3.72 0.00 6.51", "Ru 2.17 3.40 7.00", "Ru 1.39 0.93 7.49", "Ru -0.18 4.34 7.99", "Ru 3.72 1.87 8.48", "Ru 2.18 5.28 8.94", "Ru 1.38 2.79 9.42", "Ru 2.17 0.33 9.94", "Ru -0.97 3.76 10.46", "Ru -0.17 1.29 10.99", "Ru 1.39 4.63 11.33", "Ru 2.23 2.15 11.81", "Ru -1.13 5.64 12.44", "Ru 0.00 3.16 13.02", "Ru 1.13 5.64 13.60", "Ru 2.45 2.15 14.23", "Ru -1.39 4.63 14.71", "Ru 0.17 1.29 15.05", "Ru 0.97 3.76 15.58", "Ru 2.52 0.33 16.10", "Ru 3.30 2.79 16.62", "Ru 2.51 5.28 17.10", "Ru 0.96 1.87 17.56", "Ru 0.18 4.34 18.05", "Ru 3.30 0.93 18.55", "Ru 2.51 3.40 19.04", "Ru 0.96 0.00 19.53", "Ru 0.17 2.48 20.02", "Ru 0.95 4.96 20.51", "Ru 2.52 1.54 21.00", "Ru -1.38 4.01 21.50", "Ru 0.17 0.61 21.96", "Ru 0.96 3.10 22.44", "Ru 0.18 5.55 22.96", "Ru 3.31 2.13 23.48", "Ru 2.51 4.59 24.01", "Ru 0.95 1.25 24.35", "Ru 0.11 3.74 24.83", "Ru 3.47 0.24 25.46"]}, "notes_on_the_results": {"doubts": ["In r²SCAN the cleaved cell is spin-polarised."]}, "run_times": ["search for the boundary's low forms, on the learned potential NEP89 (in LAMMPS) and the learned potential PET-MAD, 2 runs: 435 to 445 s each on 16 vCPUs (AMD EPYC).", "r²SCAN relaxation of the bulk, in our DFT code (2 atoms): 21 s on 16 vCPUs (AMD EPYC).", "r²SCAN relaxation of one form of the boundary, with single points of it and of the perfect crystal, in our DFT code, 3 runs (50 to 52 atoms): 137 to 205 s each on 16 vCPUs (AMD EPYC).", "search for the boundary's lowest vacancy and self-interstitial, on the search's potentials (156 atoms): 104 s on 16 vCPUs (Intel Xeon).", "r²SCAN relaxation of the boundary's supercell, in our DFT code, 2 runs (156 atoms): 89 to 158 s each on 16 vCPUs (AMD EPYC).", "search for the weakest cut, on the learned potential PET-MAD (52 atoms): 88 s on 16 vCPUs (Intel Xeon).", "r²SCAN relaxation and single point of the cleaved cell, in our DFT code, 2 runs (52 atoms): 1,150 to 1,152 s each on 16 vCPUs (AMD EPYC).", "r²SCAN single points of the bicrystal and the perfect crystal, in our DFT code, 3 runs (50 to 52 atoms): 368 to 486 s each on 16 vCPUs (AMD EPYC).", "PBEsol relaxation of the bulk, in our DFT code (2 atoms): 17 s on 16 vCPUs (AMD EPYC).", "PBEsol single points of the bicrystal and the perfect crystal, in our DFT code (52 atoms): 171 s on 16 vCPUs (AMD EPYC).", "PBEsol single point of the cleaved cell, in our DFT code (52 atoms): 279 s on 16 vCPUs (AMD EPYC).", "RPBE relaxation of the bulk, in our DFT code (2 atoms): 17 s on 16 vCPUs (AMD EPYC).", "RPBE single points of the bicrystal and the perfect crystal, in our DFT code (52 atoms): 193 s on 16 vCPUs (AMD EPYC).", "RPBE single point of the cleaved cell, in our DFT code (52 atoms): 295 s on 16 vCPUs (AMD EPYC)."]}